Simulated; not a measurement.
{"formula": "Cs2LaAcO4", "space_group": "P2/m", "property": "band gap", "method": {"name": "HSE06, without phonons or spin–orbit coupling, but for the values that name the coupling", "program": "dft", "known_error": "In our tests on 150 semiconductors to which it gave 1 to 4 eV, HSE06 missed the measured gap by 0.3 eV on average, and was up to about 1 eV too narrow in ionic ones."}, "notes": ["The change that spin–orbit coupling makes to the gap is from HSE06 made self-consistent with it.", "In our tests on 16 gaps under 4 eV, HSE06 with the coupling was 0.2 eV narrower than measured on average, and it can be 1 eV narrower in an ionic crystal.", "Coordinates of k are in the reciprocal axes of the conventional cell."], "structure": {"cell": {"a": 6.643, "b": 3.836, "c": 7.27, "beta": 107.74}, "sites": [["Cs", "1a", 0, 0, 0], ["Cs", "1e", 0.5, 0.5, 0], ["La", "1f", 0, 0.5, 0.5], ["Ac", "1g", 0.5, 0, 0.5], ["O", "2m", 0.2178, 0, 0.6721], ["O", "2n", 0.2681, 0.5, 0.3264]], "relaxed_in": "r²SCAN", "starting_structure": "a calculated one from the Alexandria database"}, "values": {"band_gap_eV": 3.68, "gap_type": "direct", "valence_top_at": "zone-boundary point k = (0.5, 0.5, −0.5)", "conduction_bottom_at": "zone-boundary point k = (0.5, 0.5, −0.5)", "least_direct_gap_eV": 3.68, "band_gap_with_spin_orbit_eV": 3.4, "least_direct_gap_with_spin_orbit_eV": 3.4}, "ground_state": {"method": "r²SCAN", "program": "dft", "energy_above_hull_meV_per_atom": 8, "band_gap_eV": 2.76, "band_gap_with_spin_orbit_eV": 2.52, "magnetic_order": "none"}, "run_times": {"this_property": ["HSE06 single point with band energies, 2 runs (8 atoms): 12 s (30 k-points, bands at 1 k-point) and 45 s (54 k-points, bands at 5 k-points) on 16 vCPUs (Intel Xeon).", "HSE06+SOC single point with band energies (8 atoms, 30 k-points, bands at 1 k-point): 6.8 min on 32 vCPUs (Intel Xeon).", "Together these used 3.9 vCPU-hours."]}}